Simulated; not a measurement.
{"formula": "RbGaSn2F8", "space_group": "P-1", "property": "effective masses", "method": {"name": "r²SCAN+rVV10 without spin–orbit coupling or phonons, as the bare bands' conductivity masses, averaged over each edge's carriers at 300 K", "program": "The DFT code and BoltzTraP2 26.3.1", "known_error": "In our tests against HSE06 with spin–orbit coupling, r²SCAN's mean masses were 8% off for the electrons of 12 semiconductors and 13% off for the holes of nine, which were mostly too light."}, "notes": ["A carrier's mass is the harmonic mean over directions.", "The distance to the next band is the least at one k-point, among the states within 0.1 eV of the edge.", "Coordinates of k are in the reciprocal axes of the conventional cell.", "The remaining notes are on the crystal's structure and ground state.", "The gap of a halide in r²SCAN+rVV10 is typically 25 to 35% too narrow, by our tests."], "caution": "The crystal's structure or ground state is in some doubt; see the notes after the results.", "structure": {"cell": {"a": 4.906, "b": 6.407, "c": 6.647, "alpha": 107.01, "beta": 102.89, "gamma": 97.21}, "sites": [["Rb", "1a", 0, 0, 0], ["Ga", "1f", 0.5, 0, 0.5], ["Sn", "2i", 0.7429, 0.5549, 0.2586], ["F", "2i", 0.3859, 0.2441, 0.4272], ["F", "2i", 0.1223, 0.8373, 0.3652], ["F", "2i", 0.412, 0.1336, 0.7686], ["F", "2i", 0.2773, 0.4429, 0.0721]], "relaxed_in": "r²SCAN+rVV10", "starting_structure": "a calculated one from the Alexandria database"}, "values": {"electron_mass_mₑ": 0.62, "electron_masses_by_direction_mₑ": {"at 16° from the normal to the ac plane": 0.43, "at 17° from a": 0.69, "at 19° from the normal to the ab plane": 0.99}, "electron_density_of_states_mass_mₑ": 0.65, "effective_density_of_conduction_states_at_300_K_per_cm3": 1.3e+19, "conduction_bottom_at": "zone-boundary point k = (0, 0.5, 0)", "distance_to_the_next_conduction_band_eV": 1.14, "hole_mass_mₑ": 1.7, "hole_masses_by_direction_mₑ": {"at 6° from [101]": 0.7, "at 10° from [1−1−1]": 4.5, "at 5° from [110]": 7.6}, "hole_density_of_states_mass_mₑ": 4.0, "effective_density_of_valence_states_at_300_K_per_cm3": 2e+20, "valence_top_at": "near k = (0.12, 0.18, −0.1)", "distance_to_the_next_valence_band_eV": 1.01}, "ground_state": {"method": "r²SCAN+rVV10", "program": "dft", "energy_above_hull_meV_per_atom": 19, "magnetic_order": "none"}, "notes_on_the_results": {"notes": ["The remaining notes are on the crystal's structure and ground state.", "The crystal's strongest bonds, judged by their lengths, formed layers before its relaxation, and now form a three-dimensional network."]}, "run_times": {"this_property": ["r²SCAN+rVV10 single point with band energies, 5 runs (12 atoms, 48 k-points): from 7 s (bands at 306 k-points) to 12 s (bands at 320 k-points) on 16 vCPUs, summing to 46 s.", "r²SCAN+rVV10 single point with band energies (12 atoms, 48 k-points, bands at 1 k-point): 10 s on 4 vCPUs (Intel Xeon).", "BoltzTraP2, band interpolation and Boltzmann transport (12 atoms, 2 bands, 694 irreducible k-points): 11 s on 4 vCPUs (AMD EPYC).", "Together these used 14 vCPU-minutes."]}}